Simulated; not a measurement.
{"formula": "MgZn7O8", "space_group": "P3m1", "property": "lattice thermal conductivity", "of": {"temperature_K": 600}, "method": {"name": "the phonons' Boltzmann equation with three-phonon, four-phonon and isotope scattering, and wave-like tunnelling between branches, on forces from r²SCAN", "program": "The DFT code, phono3py 4.13 and FourPhonon 1.3, with our own scripts for the force constants", "known_error": "In our tests near 300 K, some in PBEsol, crystals that were too anharmonic for this method or had imaginary modes came out at 0.3 to 4 times the measured value."}, "notes": ["Mg and Zn are ordered here on sites with like surroundings, over which a real sample may mix them at random. The conductivity is the ordered model's. Scattering by disorder is left out, so the disordered alloy's may be several times lower, above all where it mixes unlike masses.", "This cell is nearly made up of copies of a smaller one, whose branches it folds together, so tunnelling's share isn't settled. In our test, on structures that a learned potential relaxed and with its forces, practically pure MgO, Si and AlN in cells of 16 to 64 atoms got 11 to 25% less conductivity than in their own cells, and up to 22% of it counted as tunnelling, against under 1%.", "Wavevectors q are in the reciprocal axes of the conventional cell.", "The remaining notes are on the crystal's structure and ground state.", "The gap of an oxide of Zn, Cd, In or tetravalent Sn in r²SCAN is often half the real one."], "caution": "Some of these results are doubtful; see the notes after them.", "values": {"conductivity_W_per_m_K": null}, "structure": {"cell": {"a": 6.478, "c": 5.199}, "sites": [["Mg", "1a", 0, 0, 0], ["Zn", "1b", "1/3", "2/3", 0.4987], ["Zn", "3d", 0.5007, 0.4993, 0.998], ["Zn", "3d", 0.8332, 0.1668, 0.5005], ["O", "1a", 0, 0, 0.3792], ["O", "1b", "1/3", "2/3", 0.8799], ["O", "3d", 0.5001, 0.4999, 0.3796], ["O", "3d", 0.8342, 0.1658, 0.8809]], "relaxed_in": "r²SCAN", "starting_structure": "a calculated one from the Materials Project"}, "ground_state": {"method": "r²SCAN", "program": "dft", "energy_above_hull_meV_per_atom": 12, "magnetic_order": "none"}, "notes_on_the_results": {"notes": ["The conductivity isn't settled, since in displacements as large as thermal motion's at 600 K the cubic forces are 30.5% of the harmonic ones, and we trust force constants of the lattice at rest only up to 30%. Its phonons' widths are on average 2.2% of their frequencies. The fitted force constants give no imaginary phonon.", "The solution itself came to 12.1 W/(m K), as a mean over directions. That and the figures below may be far off, and count as no values. In our tests, crystals that were too anharmonic mostly came out at 0.4 to 0.9 times their measured conductivities, but CuI at 4 times. The force constants were fitted to the forces in 86 randomly displaced supercells, with Born charges found by perturbation theory with r²SCAN.", "By direction, the solution came to 11.5 W/(m K) in the plane of a and b, and 13.5 along c.", "The heat capacity is 3.29 MJ/(m³ K). In displacements as large as classical thermal motion's, the cubic forces are 30% of the harmonic ones. The strongest bonds set that figure, which says little of a loosely held atom. Over all the modes, most of which carry little heat, the phonons' widths are on average 2.2% of their frequencies. Four-phonon collisions make 20% of the scattering of those that carry the heat.", "Half of the heat is carried by phonons below 65 cm⁻¹, and nine tenths below 136, in a spectrum that reaches 604 and whose widest gap runs from 330 to 387. Half is carried by free paths of over 56 nm, in modes that hold 1.00% of the heat capacity. Half is carried by phonons that are faster than 2.7 km/s, and half by those that live longer than 18 ps. These medians follow whichever modes still carry the heat, so more scattering can raise them.", "By frequency, 15% of the heat is carried below 40 cm⁻¹, and from there, in steps of 20 cm⁻¹, the shares are 26, 22, 15, 8, 5, 3 and 2%, with 4% above 180. By branch, counted from the lowest at each wavevector, the first 6 carry 24, 26, 23, 5, 2 and 2%, and the other 42 together 17%.", "These are the 8 modes with the largest shares of the heat on this mesh of 441 wavevectors, each with its number of equivalent wavevectors, its frequency, speed and lifetime, and their joint share: branch 3 at q = (1/7, 0, 0), ×6, 52 cm⁻¹, 6.0 km/s, 45 ps, 8.0%; branch 3 at q = (0, 1/7, 1/9), ×6, 66 cm⁻¹, 5.9 km/s, 26 ps, 3.6%; branch 3 at q = (0, 0, 1/9), ×2, 47 cm⁻¹, 6.5 km/s, 58 ps, 3.6%; branch 3 at q = (1/7, 0, 1/9), ×6, 66 cm⁻¹, 5.9 km/s, 24 ps, 3.4%; branch 2 at q = (1/7, 0, 0), ×6, 24 cm⁻¹, 2.8 km/s, 81 ps, 3.1%; branch 1 at q = (1/7, 0, 0), ×6, 23 cm⁻¹, 2.6 km/s, 82 ps, 2.8%; branch 2 at q = (1/7, 0, 1/9), ×6, 31 cm⁻¹, 3.8 km/s, 33 ps, 2.0%; branch 2 at q = (0, 1/7, 1/9), ×6, 31 cm⁻¹, 3.9 km/s, 32 ps, 1.9%. The modes nearest Γ also stand for the longer waves that the mesh misses, so their shares, and those of the lowest frequencies, depend on the mesh. The four-phonon rates are sampled at random, so the lifetime and share of a mode that is scattered mostly that way can be far off.", "It would be 26% higher without four-phonon scattering, 3% higher with one isotope of each element, and the same by relaxation times, which treat every collision as resisting the flow. Tunnelling between modes gives 5% of it, or 0.57 W/(m K), which is left out of the shares of the heat above. Tunnelling isn't calculated again for any figure in grains, with one isotope or without four-phonon scattering. Our own correction for the longest sound waves, which phono3py's mesh samples poorly, gives 13% of the conductivity. In grains of 100 nm, whose walls scatter every phonon, it is 7.41 W/(m K), or 61% as much.", "A separate calculation of its harmonic spectrum, by frozen waves, found no imaginary mode at its own wavevectors."]}, "run_times": {"this_property": ["Drawing of randomly displaced supercells: 2 s on 4 vCPUs (Intel Xeon).", "r²SCAN single point, 90 runs: from 7 s (64 atoms, 2×2×2 k-mesh) to 40 s (64 atoms, 12 k-points) on 16 vCPUs, summing to 23 min.", "r²SCAN DFPT permittivity and Born charges with their ground state (16 atoms, 150 k-points, 150-point k-mesh for the density and further k-points of its own for the field's response): 2.7 min on 4 vCPUs (Intel Xeon 6975P-C).", "phono3py and FourPhonon, phonon Boltzmann transport with three-phonon scattering and randomly sampled four-phonon processes, after a fit of force constants to given forces (16 atoms, 441 three-phonon q-points): 4.1 min on 16 vCPUs (Intel Xeon).", "Together these used 7.3 vCPU-hours."]}}